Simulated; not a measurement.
{"formula": "Y6RhGa2", "space_group": "P-62m", "property": "Bader charges", "method": {"name": "r²SCAN, with Bader's analysis of the density", "program": "our DFT code", "known_error": "In our tests on over 100 crystals, our DFT code's and VASP's mean charges of an element differed by 0.01 e in the median, and by about 0.3 e at most, in perchlorates, where our DFT code's match a calculation with all the electrons."}, "notes": ["Sites are numbered by element in the order of the structure's list, and are given only where an element's atoms differ by 0.05 e or more.", "A Bader charge is not an oxidation state: in a salt it's usually smaller, and in an alloy it also counts how the atoms share the space.", "Our own script averages the atoms' charges, and gives any maximum of the density on a bond between two like atoms of a non-metal or metalloid to those atoms.", "Electrons between the atoms, as in an electride, count as an atom's unless the density has a maximum there."], "values": {"mean_charges_e": {"Y": 1.35, "Rh": -3.27, "Ga": -2.41}, "charges_of_unlike_sites_e": {"Y1": 1.41, "Y2": 1.29}, "mean_basin_volumes_Å3": {"Y": 19.2, "Rh": 41.3, "Ga": 37.4}}, "structure": {"cell": {"a": 7.756, "c": 4.438}, "sites": [["Y", "3f", 0.4129, 0, 0], ["Y", "3g", 0.7476, 0, 0.5], ["Rh", "1a", 0, 0, 0], ["Ga", "2d", "1/3", "2/3", 0.5]], "relaxed_in": "r²SCAN", "starting_structure": "a calculated one from the Alexandria database"}, "ground_state": {"method": "r²SCAN", "program": "our DFT code", "energy_above_hull_meV_per_atom": 55, "magnetic_order": "none"}, "run_times": {"this_property": ["Our DFT code, r²SCAN single point with Bader charges (9 atoms, 539 k-points): 35 s on 4 vCPUs (AMD EPYC)."]}}